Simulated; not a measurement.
{"formula": "Sr2CdI6", "space_group": "P-31m", "property": "refractive index and optical absorption", "method": {"name": "r²SCAN+rVV10 by independent particles, moved to HSE06's gap, without excitons, local fields, phonons or spin–orbit coupling", "program": "dft", "known_error": "In our tests on 54 crystals with direct gaps over 1.2 eV, it missed the refractive index measured below the gap by 3% on average, while Abbe numbers were about a quarter too high, and absorption near the edge was often only half the measured."}, "notes": ["Local fields would lower the index and the absorption most for light polarised perpendicular to its layers. In our tests on four layered semiconductors, that index less the one within the layers was 0.2 to 0.6 too high, so a large birefringence may be half the real one, and a small one many times too small or of the wrong sign. If p, d or f levels of I form a band edge, spin–orbit coupling mixes them, which can brighten a weak or forbidden transition, though not one that parity forbids, and can shrink the spread between polarisations.", "The onsets share the error of HSE06's gap. In our tests on 31 oxides and halides of Zn, Cd, Ga, In, Ge, Sn or Sb, HSE06's gap was nearly always narrower than the measured one, by 0.55 eV on average.", "The remaining notes are on the crystal's structure and ground state.", "The gap of a halide in r²SCAN+rVV10 is typically 25 to 35% too narrow, by our tests.", "With spin–orbit coupling a gap in r²SCAN+rVV10 is usually too narrow, so it needn't be nearer the real one than the gap without."], "caution": "Some of these results are doubtful; see the notes after them.", "structure": {"cell": {"a": 7.921, "c": 7.033}, "sites": [["Sr", "2c", "1/3", "2/3", 0], ["Cd", "1a", 0, 0, 0], ["I", "6k", 0.3097, 0, 0.2536]], "relaxed_in": "r²SCAN+rVV10", "starting_structure": "a calculated one, made by putting other elements into a structure from the Materials Project or the Crystallography Open Database and relaxing it with the learned potential PET-OMat"}, "values": {"refractive_index_at_long_wavelengths": 1.98, "electronic_permittivity": 3.9, "refractive_index_at_589_nm": 2.05, "refractive_index_at_589_nm_by_polarisation": {"across c": 2.06, "along c": 2.02}, "birefringence_at_long_wavelengths": 0.027, "birefringence_at_589_nm": 0.032, "abbe_number": 19, "onset_of_direct_absorption_at_1_per_μm_eV": 3.68, "onset_above_band_gap_eV": 0.27, "onset_of_direct_absorption_at_10_per_μm_eV": 4.04, "direct_absorption_at_589_nm_per_μm": 0, "efficiency_of_an_ideal_solar_cell_0.5_μm_thick_by_direct_absorption_percent": 0.9}, "ground_state": {"method": "r²SCAN+rVV10", "program": "dft", "energy_above_hull_meV_per_atom": 31, "magnetic_order": "none"}, "notes_on_the_results": {"notes": ["Every transition is moved up by 0.57 eV, which makes the least direct gap 3.41 eV, as in HSE06. That is also its band gap.", "The transition across r²SCAN+rVV10's least direct gap, at Γ, is weak: its Kane energy 2|p|²/m is 0.68 eV, as a mean over polarisations (0.00 across c and 2.0 along c). The first transition at that point whose mean Kane energy is 1 eV or more lies 0.28 eV higher.", "Some polarisation reaches 1 per μm at 3.47 eV, and at 3.71 eV all of them do, a spread of 0.24 eV. By axis, it is first reached at 3.71 eV across c and 3.47 eV along c.", "Up to 10 eV, the mean ε₂, smoothed by 0.1 eV, has peaks of 1.8 at 4.5 eV, 4.9 at 6.1 eV and 7.6 at 7.5 eV.", "Spin–orbit coupling, which is left out, narrows the least direct gap by 0.28 eV, and may move the onsets by as much."]}, "run_times": {"this_property": ["HSE06 single point with band energies (9 atoms, 36 k-points, bands at 4 k-points): 42 s on 16 vCPUs (Intel Xeon).", "r²SCAN+rVV10 single point with independent-particle optics (9 atoms, 4×4×4 k-mesh, 145 bands, k·p interpolation between the k-points): 1.9 min on 4 vCPUs (Intel Xeon).", "r²SCAN+rVV10 single point with independent-particle optics (9 atoms, 4×4×4 k-mesh, 1 k-point for the optics, 35 empty bands): 57 s on 4 vCPUs (Intel Xeon).", "Together these used 23 vCPU-minutes."]}}